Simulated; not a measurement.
{"formula": "SrCaAuAs", "space_group": "F-43m", "property": "orbital make-up of the electronic states", "method": {"name": "r²SCAN+rVV10, with Löwdin's projections of the states", "program": "our DFT code", "known_error": "In our tests on 61 crystals, our DFT code and VASP agreed within 0.05 eV on a centre and 1 point on a share nine times in ten, but another choice of orbitals often changes a share by 10 to 60% of itself, and typically moves a centre by 0.1 eV, or by 0.3 for an early metal's d and 0.7 for a metal's p."}, "notes": ["Our DFT code projects the states on free atoms' orbitals, made orthogonal by Löwdin's method, and our own script averages over energy, so counts and shares are approximate.", "A shell's centre is the mean energy of the middle 80% of its filled states, over all its element's atoms, and its marks are the means around their 10% and 90% points. Its count includes its share of the bonds, so a formally empty shell has one too.", "Energies are from the valence-band top, and states are counted down to −12 eV, or −17 for As 4s and As 4p. A shell may have gaps between its marks, so its centre is a mean and needn't be a level. Weight in a distant band can pull a mark far out, and the centre too.", "The shares of the highest filled and the lowest empty state are means over any states that are degenerate with them. Those within 0.3 eV can differ, since a flatter band nearby can outweigh that state.", "The rest of the states lies in shells that aren't named, such as most elements' outer s, or in no orbital, as between the atoms. Most metals' empty p shells aren't projected on, so their neighbours' counts and shares take in part of that weight.", "The empty d shells of Sr and Ca are projected on for the shares, and not for the counts.", "The d shells of Sr and Ca are wide enough to take in part of the neighbours' states, so their weight in the filled states can be too high.", "These states are calculated without spin–orbit coupling, which would split Au 5d."], "caution": "The crystal's structure or ground state is in some doubt; see the notes after the results.", "structure": {"cell": {"a": 7.382}, "sites": [["Sr", "4a", 0, 0, 0], ["Ca", "4b", 0.5, 0.5, 0.5], ["Au", "4c", 0.25, 0.25, 0.25], ["As", "4d", 0.75, 0.75, 0.75]], "relaxed_in": "r²SCAN+rVV10", "starting_structure": "a calculated one from the Alexandria database"}, "values": {"filled_shells": {"Au 5d": {"electrons_per_atom": 9.9, "centre_eV": -4.4, "lower_mark_eV": -4.6, "upper_mark_eV": -4.0}, "As 4s": {"electrons_per_atom": 1.8, "centre_eV": -10.21, "lower_mark_eV": -10.4, "upper_mark_eV": -8.7}, "As 4p": {"electrons_per_atom": 4.7, "centre_eV": -1.98, "lower_mark_eV": -4.1, "upper_mark_eV": -0.9}}, "shares_within_0.3_eV_of_the_valence_band_top_percent": {"As 4p": 53, "Ca 3d": 9, "Sr 4d": 9, "Au 5d": 2, "As 4s": 1, "the rest": 25}, "shares_within_0.3_eV_of_the_conduction_band_bottom_percent": {"Sr 4d": 36, "Ca 3d": 26, "As 4s": 10, "As 4p": 5, "Au 5d": 1, "the rest": 21}, "shares_of_the_highest_filled_state_percent": {"As 4p": 56, "Ca 3d": 8, "Sr 4d": 7, "Au 5d": 3, "the rest": 25}, "shares_of_the_lowest_empty_state_percent": {"Sr 4d": 41, "Ca 3d": 28, "As 4s": 12, "the rest": 18}}, "ground_state": {"method": "r²SCAN+rVV10", "program": "our DFT code", "energy_above_hull_meV_per_atom": 81, "magnetic_order": "none"}, "notes_on_the_results": {"notes": ["The remaining notes are on the crystal's structure and ground state.", "At its size, the gap in r²SCAN+rVV10 is typically 20 to 40% too narrow, by our tests, and can be under half the real one."]}, "run_times": {"this_property": ["Our DFT code, r²SCAN+rVV10 single point with density of states, 2 runs (4 atoms, 7×7×7 k-mesh, 13×13×13 k-mesh for the density of states): 17 s each on 4 vCPUs (AMD EPYC).", "Of these, the runs added for the analysis of the shells (methods run: r²SCAN+rVV10) used 68 vCPU-seconds.", "Of these, the runs added for the analysis of the band edges (methods run: r²SCAN+rVV10) used 68 vCPU-seconds.", "A calculation may also rest on runs that weren't added for it."]}}